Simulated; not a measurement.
{"formula": "SrGa2O4", "space_group": "P2_1", "property": "point defect", "of": {"defect": "Si on Ga's site", "site": ["Ga", "2a", 0.2239, 0.6726, 0.7159]}, "method": {"name": "r²SCAN supercell at one k-point, searched from several starting structures in PBEsol, corrected for its size, and set against HSE06's band edges", "program": "VASP 6.6.1, with our DFT code for the band edges and the permittivity, and pydefect 0.10.1 for the correction"}, "notes": ["The remaining notes are on the crystal's structure and ground state.", "The gap in r²SCAN is typically 20 to 30% too narrow, by our tests."], "caution": "Some of these results are doubtful; see the notes after them.", "values": {"host_band_gap_eV": 4.81, "stable_charges": [1, 0], "transition_levels": [{"charges": "+1/0", "above_valence_band_eV": 4.75, "below_conduction_band_eV": 0.06, "kind": "shallow donor"}], "formation_energy_with_fermi_level_at_valence_band_top_eV": {"+1": -3.06, "0": 1.69, "-1": 6.95}, "formation_energy_with_fermi_level_in_mid_gap_eV": -0.66, "growth_for_these_energies": {"favours_the_defect": "most", "chemical_potentials_from_elements_at_0_K_eV": {"Si": -3.12, "Ga": 0.0}, "in_equilibrium_with": ["solid GaO from our own calculations", "solid Sr₂Ga₂SiO₇ (structure by analogy)"]}}, "structure": {"cell": {"a": 5.316, "b": 8.984, "c": 8.496, "beta": 93.77}, "sites": [["Sr", "2a", 0.1964, 0, 0.0361], ["Sr", "2a", 0.2459, 0.008, 0.49], ["Ga", "2a", 0.1927, 0.6756, 0.3242], ["Ga", "2a", 0.2239, 0.6726, 0.7159], ["Ga", "2a", 0.2694, 0.3449, 0.2024], ["Ga", "2a", 0.2942, 0.333, 0.8094], ["O", "2a", 0.0627, 0.7931, 0.852], ["O", "2a", 0.0894, 0.4841, 0.7298], ["O", "2a", 0.0961, 0.7361, 0.5201], ["O", "2a", 0.1165, 0.1568, 0.7898], ["O", "2a", 0.3419, 0.4925, 0.3469], ["O", "2a", 0.3694, 0.4075, 0.0103], ["O", "2a", 0.3944, 0.8293, 0.2699], ["O", "2a", 0.4293, 0.1685, 0.2643]], "relaxed_in": "r²SCAN", "starting_structure": "a guess, made by putting other elements into another crystal's structure, and relaxing or resizing it with learned potentials"}, "ground_state": {"method": "r²SCAN", "program": "our DFT code", "energy_above_hull_meV_per_atom": 7, "magnetic_order": "none"}, "notes_on_the_results": {"notes": ["Charges from +1 to −1 were calculated, in a supercell of 56 atoms whose images lie 9.7 Å apart. There, at one mean-value k-point, away from Γ, VASP relaxed 13 defect structures with PBEsol, and then, with r²SCAN, the best at each charge that the defect held. A relaxation stops, often at its first step in the second functional, once it is predicted to gain under 4 meV more in the first or 8 meV in the second, and that gain is counted. One that runs out of steps may have up to 50 meV left. The size correction (after Kumagai and Oba) uses a static permittivity of 7.8 to 11.1 by axis. Of three sites it is on the one that is lowest at a charge of +1, by 0.04 and 0.07 eV in PBEsol. Its other charges were started only there, and on another site its levels may differ. Of the four sites that Ga has, only three were calculated.", "Aligned by the mean electrostatic potential, HSE06's valence-band top lies 0.77 eV below r²SCAN's, and its conduction-band bottom 0.34 eV above r²SCAN's, whose gap is 3.70 eV with the supercell's settings. Unless it is said below, a deep level stays put while those edges move, so its depth changes by that edge's shift.", "The level (+1/0) is shallow: no deeper state of its electron was found by a search that began in PBEsol, and a hydrogen-like model with a calculated band mass of 0.38 free-electron masses binds it by roughly 0.058 eV. No negative state was found to be stable in the gap (though the crossing (+1/−1) lies only 0.20 eV inside the conduction band).", "At a charge of +1, it has 4 O at 1.64 Å, where Ga had 4 O at 1.84 Å.", "At a charge of −1 it or the atoms near it can rearrange, but the best such structure that was found misses being stable by 0.45 eV where it comes nearest: it has 4 O at 1.61 to 1.67 Å, where Ga had 4 O at 1.84 Å, and lies 0.9 Å off the site, and 2 O atoms have moved 1.7 to 2.0 Å off their sites.", "At a charge of −1 the extra electrons spread widely from each of the search's usual starting structures that settled in PBEsol, whose conduction band lies too low. So four distorted starting structures were relaxed again at a k-point where that band lies 1.01 eV higher. The lowest structure that kept those electrons localised was relaxed in r²SCAN at the usual k-point, and kept them there too.", "O₂ is taken as no richer than at 1000 K and 1 bar, and all else is at 0 K. With the Fermi level less than 3.06 eV above the valence-band top its energy is below zero, so it would form until it had pushed the Fermi level back.", "Only the nearest neighbours are listed, so longer bonds may be left out. HSE06 often makes so wide a gap too narrow, by a few tenths of an eV or, in the widest, by over 2 eV, so levels may lie further from one edge or both than is given, and one just inside the true gap may be missed. The edges' error also passes into the formation energies of charged states, and of those with a shallow or localised carrier.", "The remaining notes are on the crystal's structure and ground state.", "The crystal lies 7 meV per atom above another structure of this formula, one from the Materials Project in space group P2_1/c."], "on_the_method": {"known_error": "Twenty donors' levels were 0.15 eV from measured ones on average, but the seven deeper than 0.1 eV were 0.4 off and the worst 1.4; formation energies were 0.5 eV off for Schottky and Frenkel pairs, nearly all in halides, and a like calculation of neutral oxygen vacancies was 0.8 eV off."}}, "run_times": {"this_property": ["Our DFT code, r²SCAN single point (28 atoms, 24 k-points): 35 s on 4 vCPUs (Intel Xeon).", "Our DFT code, HSE06 single point (28 atoms, 16 k-points): 3.2 min on 16 vCPUs (Intel Xeon).", "Our DFT code, r²SCAN single point with band energies (28 atoms, 54 k-points, bands at 4 k-points): 11 s on 16 vCPUs (AMD EPYC).", "Our DFT code, r²SCAN DFPT Γ-point phonons, permittivity and Born charges with their ground state (28 atoms, 24 k-points, further k-points of its own for the field's response): 6.7 min on 16 vCPUs (Intel Xeon).", "pydefect, finite-size charge corrections, 13 runs: 2 to 3 s each on 4 vCPUs, summing to 31 s.", "Its runs, timed or not, include those on the perfect crystal, and any on an element, but not those behind its hull of competing phases."]}}